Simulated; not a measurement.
{"material": "amorphous SiO₂/largely crystalline HfO₂ with an oxide layer of 75% Ta and 25% Be", "family": "dipole layers between amorphous silica and largely crystalline hafnia", "design": {"dopant": "Ta", "codopant": "Be", "share": 25}, "added_cations_1e14_per_cm2": {"Be": 1.81, "Ta": 5.44}, "method": "Learned potentials made this structure. NEP89 quenched the two films, and PET-MAD relaxed them, and then, with every mass set to 25 u, melted the middle of the stack at 5000 K, held it at 3200 K for 4.5 ps, cooled it to 1400 K in 9 ps and then to 100 K, and relaxed it. r²SCAN at 500 eV (PAW, Γ point, dipole correction) then relaxed it for up to 12 steps, towards 0.12 eV/Å. Atoms tagged 0 stayed where the potentials put them, and those tagged 2 moved as one body. The undoped stacks' and crystalline oxides' values were calculated beforehand in the DFT code, with the same PAW files. A threshold shift is the vacuum step of a blank, which is the same stack with a layer of HfO₂, less this stack's.", "check_against_measurements": "This method missed its check: for six elements, differences between mean shifts were 0.32 V off, where 0.25 was allowed and predicting no change gives 0.44. That supports a large change's direction, and not its size. The other quantities are unchecked. No measured shift was compared for Be.", "limits": "There is no silicon channel, gate metal or fixed charge, and the layer was put at the interface by hand. The potentials have no explicit long-range electrostatics. PET-MAD's energies favour large dipoles more than r²SCAN's do, so it probably exaggerates differences between layers. The slab's free faces can set its gap. The melt's height is fixed by an assumed volume for each oxide, which the added thickness mostly repeats.", "note": "This is one small glass. Its step scatters from glass to glass by 0.6 to 1.2 V, depending on the layer, so only the mean of many is a prediction. A state's shares are as the DFT code divides it among the atoms, and another division would give other shares.", "zero_of_the_shifts": "The blank only adds HfO₂ to HfO₂, which should shift nothing, yet its vacuum step lies 0.26 ± 0.05 V from that of the stack with no layer, for an unknown cause. So the zero of these shifts is unsure by about that much, and those from the blank were mostly more negative than the measured ones. This layer's mean shift is negative from the blank and positive from the stack with no layer, so the calculation doesn't show which way it moves a threshold.", "threshold_shift_of_all_cells_V": {"mean": -0.051, "standard_error": 0.069, "cells": 128, "mean_from_the_stack_with_no_layer": 0.214}, "r2SCAN": {"vacuum_step_hafnia_less_silica_eV": -0.966, "slab_gap_eV": 3.751, "highest_filled_state_shares": {"O": 0.94, "Si": 0.0, "Hf": 0.06, "Ta": 0.0, "Be": 0.0}, "lowest_empty_state_shares": {"O": 0.35, "Si": 0.0, "Hf": 0.08, "Ta": 0.56, "Be": 0.01}, "threshold_shift_V": -0.627, "largest_force_left_eV_per_angstrom": 0.088, "dopants": {"Be": {"effective_coordination_number": 3.28, "oxygen_bond_angstrom": 1.586, "share_of_its_oxygens_on_Si": 0.17, "share_of_its_oxygens_on_Hf": 0.33}, "Ta": {"effective_coordination_number": 4.82, "oxygen_bond_angstrom": 1.928, "share_of_its_oxygens_on_Si": 0.19, "share_of_its_oxygens_on_Hf": 0.62}}, "Si_O_Si_bridges": 45, "oxygens_on_one_Si": 6, "O_O_bonds": 0}, "structure_from_the_learned_potentials": {"cell_angstrom": [10.5, 10.5, 29.0], "elements": "O O O Si O Si O Si O O O Si Si O Si O Si O O Si O O O Si Si O O O Si Si O Si O Si O Si O Si O Si O O Si O Si O O O O Si O O O O O O O O O O Si O Si O Si O O O O O Si O O O O O Hf O Hf Hf Hf Hf O O O O Hf O O Hf O O Hf O O Hf O O Hf O O O Hf O O O O Hf O Hf Hf O O O Hf O Hf O Hf O Hf O O Hf O O O O O O O O O O Hf Hf O Hf O Hf O O Hf O O O Ta O O O O O O Ta Ta O Be Ta O O O O Ta O O Ta O O Be", "tags": "0001011001011100000101101101110001101010100110110100101011000011010100011111211122112121222222122211211121212212221112121112222121121121221221121111111111111111111111111", "positions_angstrom": [[5.747, 2.725, 7.595], [1.735, 3.892, 5.626], [0.318, 4.396, 7.773], [6.18, 3.206, 9.03], [6.294, 5.914, 7.455], [4.791, 4.296, 11.347], [1.362, 3.837, 10.069], [0.259, 4.372, 6.146], [9.318, 0.576, 5.365], [5.85, 8.352, 11.936], [5.131, 6.697, 5.359], [1.896, 8.52, 12.211], [0.599, 4.996, 9.242], [3.326, 3.86, 11.769], [8.843, 1.992, 6.025], [10.344, 5.91, 5.742], [7.461, 5.685, 8.557], [9.013, 8.357, 6.005], [1.593, 8.544, 7.729], [6.392, 9.611, 11.062], [6.5, 4.325, 5.404], [5.988, 9.42, 9.488], [2.177, 10.004, 12.821], [5.953, 2.95, 6.006], [1.048, 7.924, 9.222], [4.034, 8.004, 10.125], [3.918, 0.04, 8.592], [9.799, 5.353, 10.136], [9.079, 6.776, 10.516], [4.524, 8.995, 8.899], [9.634, 3.344, 5.535], [9.035, 6.769, 6.207], [1.346, 0.962, 8.397], [1.737, 3.608, 11.617], [5.828, 3.253, 12.093], [6.416, 5.857, 5.826], [9.956, 7.898, 9.66], [2.049, 9.017, 6.246], [6.495, 1.917, 9.908], [10.226, 0.905, 8.428], [7.532, 6.57, 9.929], [4.352, 7.884, 7.698], [3.193, 3.701, 6.354], [1.501, 6.356, 9.125], [4.59, 7.42, 11.526], [0.735, 9.336, 5.389], [1.658, 8.631, 10.587], [5.012, 5.871, 11.646], [9.304, 1.963, 7.594], [6.504, 1.888, 11.53], [8.743, 6.346, 7.779], [9.842, 10.011, 7.701], [1.532, 2.045, 12.048], [4.4, 3.028, 5.441], [8.004, 9.747, 11.086], [3.531, 5.275, 6.835], [5.031, 4.098, 9.748], [5.599, 1.448, 15.689], [7.236, 1.981, 5.69], [2.794, 10.474, 6.354], [9.833, 9.723, 6.101], [7.792, 6.409, 5.251], [8.959, 0.535, 11.311], [8.443, 4.034, 17.212], [3.943, 6.858, 6.462], [9.766, 0.929, 9.98], [7.516, 4.09, 8.874], [0.716, 7.84, 13.031], [2.828, 7.73, 5.648], [3.059, 2.506, 7.477], [2.815, 0.906, 7.706], [5.792, 0.45, 11.816], [6.049, 9.034, 16.033], [0.86, 4.666, 16.373], [0.646, 10.365, 17.653], [8.674, 7.093, 17.485], [0.492, 5.648, 23.318], [5.079, 6.987, 14.926], [1.695, 4.18, 14.584], [0.774, 1.261, 19.578], [2.243, 8.312, 22.214], [7.491, 5.649, 23.318], [7.263, 1.572, 18.388], [2.714, 7.732, 15.372], [7.493, 6.901, 21.735], [5.786, 3.022, 20.04], [9.241, 8.312, 22.217], [7.522, 5.371, 19.482], [7.49, 4.177, 21.931], [5.738, 3.061, 22.22], [0.491, 9.427, 21.931], [9.24, 4.501, 23.746], [7.493, 0.396, 23.324], [7.489, 1.65, 21.743], [9.308, 7.922, 19.889], [0.492, 0.395, 23.325], [5.746, 9.749, 23.746], [2.241, 4.498, 23.748], [1.981, 4.243, 18.224], [2.218, 2.853, 19.998], [7.494, 9.43, 21.927], [5.606, 8.127, 20.11], [10.338, 1.294, 16.356], [3.512, 2.742, 17.76], [5.736, 1.693, 23.697], [3.391, 5.446, 17.193], [2.24, 6.941, 23.686], [0.878, 6.887, 19.665], [5.741, 6.944, 23.688], [3.99, 5.648, 23.316], [7.662, 3.506, 19.113], [3.988, 4.175, 21.928], [9.239, 9.747, 23.749], [9.243, 1.691, 23.697], [9.493, 9.102, 18.086], [0.02, 5.304, 18.576], [4.174, 1.826, 19.572], [2.239, 1.688, 23.699], [6.608, 0.131, 16.894], [5.739, 4.503, 23.742], [3.981, 9.263, 19.494], [5.476, 0.225, 20.208], [7.431, 9.376, 18.56], [2.239, 3.058, 22.223], [0.491, 6.9, 21.733], [3.992, 6.901, 21.733], [2.244, 9.746, 23.744], [0.599, 2.41, 17.906], [9.244, 6.942, 23.69], [7.817, 7.966, 14.376], [2.279, 5.548, 19.624], [0.491, 1.648, 21.741], [5.867, 6.802, 17.789], [3.039, 5.438, 14.294], [9.239, 3.06, 22.222], [7.249, 7.239, 19.29], [3.988, 1.649, 21.741], [5.744, 8.312, 22.214], [9.532, 0.073, 19.626], [3.994, 0.396, 23.324], [3.996, 9.428, 21.93], [8.716, 0.156, 16.601], [7.47, 0.444, 19.983], [0.491, 4.175, 21.931], [3.314, 7.631, 12.58], [2.617, 0.359, 19.635], [9.547, 5.475, 16.918], [2.98, 10.384, 16.09], [2.288, 8.289, 20.151], [8.075, 1.76, 11.928], [9.521, 5.755, 14.932], [0.149, 2.272, 14.58], [8.992, 6.973, 12.108], [3.839, 1.497, 16.28], [9.504, 7.367, 13.971], [0.788, 7.918, 17.871], [6.361, 7.989, 14.973], [4.361, 6.954, 16.771], [9.974, 0.144, 12.525], [10.443, 8.245, 15.526], [3.473, 8.384, 17.732], [0.947, 4.427, 12.737], [0.94, 0.868, 13.392], [9.177, 2.784, 20.107], [2.786, 2.488, 15.015], [1.618, 8.903, 16.303], [4.716, 0.471, 17.942], [0.81, 10.461, 15.134], [3.55, 6.867, 14.218]]}, "structure_after_r2SCAN": {"cell_angstrom": [10.5, 10.5, 29.0], "elements": "O O O Si O Si O Si O O O Si Si O Si O Si O O Si O O O Si Si O O O Si Si O Si O Si O Si O Si O Si O O Si O Si O O O O Si O O O O O O O O O O Si O Si O Si O O O O O Si O O O O O Hf O Hf Hf Hf Hf O O O O Hf O O Hf O O Hf O O Hf O O Hf O O O Hf O O O O Hf O Hf Hf O O O Hf O Hf O Hf O Hf O O Hf O O O O O O O O O O Hf Hf O Hf O Hf O O Hf O O O Ta O O O O O O Ta Ta O Be Ta O O O O Ta O O Ta O O Be", "tags": "0001011001011100000101101101110001101010100110110100101011000011010100011111211122112121222222122211211121212212221112121112222121121121221221121111111111111111111111111", "positions_angstrom": [[5.747, 2.725, 7.595], [1.735, 3.892, 5.626], [0.318, 4.396, 7.773], [6.204, 3.182, 9.031], [6.294, 5.914, 7.455], [4.85, 4.264, 11.344], [1.505, 3.873, 9.937], [0.259, 4.372, 6.146], [9.318, 0.576, 5.365], [5.919, 8.331, 11.885], [5.131, 6.697, 5.359], [1.995, 8.544, 12.12], [0.649, 5.018, 9.208], [3.399, 3.771, 11.748], [8.843, 1.992, 6.025], [10.344, 5.91, 5.742], [7.461, 5.685, 8.557], [9.013, 8.357, 6.005], [1.593, 8.544, 7.729], [6.439, 9.608, 11.024], [6.5, 4.325, 5.404], [6.023, 9.436, 9.449], [2.348, 10.028, 12.666], [5.953, 2.95, 6.006], [1.068, 7.928, 9.191], [4.095, 7.994, 10.088], [3.918, 0.04, 8.592], [9.854, 5.35, 10.114], [9.124, 6.772, 10.475], [4.552, 9.007, 8.878], [9.634, 3.344, 5.535], [9.035, 6.769, 6.207], [1.346, 0.962, 8.397], [1.82, 3.578, 11.473], [5.908, 3.245, 12.087], [6.416, 5.857, 5.826], [9.982, 7.899, 9.614], [2.049, 9.017, 6.246], [6.569, 1.906, 9.909], [10.226, 0.905, 8.428], [7.562, 6.562, 9.926], [4.352, 7.884, 7.698], [3.193, 3.701, 6.354], [1.538, 6.374, 9.079], [4.668, 7.397, 11.467], [0.735, 9.336, 5.389], [1.719, 8.654, 10.507], [5.066, 5.846, 11.6], [9.304, 1.963, 7.594], [6.568, 1.871, 11.535], [8.743, 6.346, 7.779], [9.842, 10.011, 7.701], [1.565, 2.008, 11.79], [4.4, 3.028, 5.441], [8.05, 9.736, 11.053], [3.531, 5.275, 6.835], [5.048, 4.056, 9.745], [5.787, 1.41, 15.342], [7.236, 1.981, 5.69], [2.794, 10.474, 6.354], [9.833, 9.723, 6.101], [7.792, 6.409, 5.251], [9.01, 0.512, 11.311], [8.664, 3.881, 16.918], [3.943, 6.858, 6.462], [9.772, 0.948, 9.97], [7.516, 4.09, 8.874], [0.815, 7.89, 12.952], [2.828, 7.73, 5.648], [3.059, 2.506, 7.477], [2.815, 0.906, 7.706], [5.838, 0.434, 11.794], [6.061, 8.993, 15.855], [1.017, 4.655, 16.125], [0.799, 10.383, 17.408], [8.857, 7.052, 17.23], [0.693, 5.634, 23.004], [5.182, 6.982, 14.655], [1.848, 4.137, 14.366], [0.942, 1.221, 19.288], [2.444, 8.298, 21.9], [7.692, 5.635, 23.004], [7.439, 1.524, 18.109], [2.794, 7.73, 15.131], [7.693, 6.887, 21.421], [5.959, 3.026, 19.727], [9.442, 8.298, 21.903], [7.796, 5.336, 19.101], [7.69, 4.163, 21.617], [5.939, 3.047, 21.906], [0.691, 9.413, 21.617], [9.441, 4.487, 23.432], [7.694, 0.382, 23.01], [7.69, 1.636, 21.429], [9.491, 7.914, 19.596], [0.692, 0.381, 23.011], [5.947, 9.735, 23.432], [2.442, 4.485, 23.434], [2.169, 4.238, 17.983], [2.428, 2.843, 19.691], [7.695, 9.416, 21.613], [5.814, 8.133, 19.81], [10.458, 1.328, 16.135], [3.687, 2.745, 17.417], [5.937, 1.679, 23.383], [3.56, 5.469, 16.94], [2.44, 6.927, 23.372], [1.062, 6.876, 19.382], [5.942, 6.93, 23.374], [4.191, 5.634, 23.002], [7.848, 3.446, 18.835], [4.189, 4.161, 21.614], [9.44, 9.733, 23.435], [9.444, 1.677, 23.383], [9.656, 9.057, 17.727], [0.21, 5.279, 18.334], [4.358, 1.828, 19.254], [2.44, 1.675, 23.385], [6.763, 0.118, 16.6], [5.94, 4.489, 23.428], [4.163, 9.251, 19.232], [5.647, 0.221, 19.893], [7.613, 9.325, 18.237], [2.44, 3.044, 21.909], [0.692, 6.886, 21.419], [4.192, 6.887, 21.419], [2.445, 9.732, 23.43], [0.784, 2.413, 17.646], [9.444, 6.928, 23.376], [7.882, 8.033, 14.231], [2.463, 5.54, 19.376], [0.692, 1.634, 21.427], [6.05, 6.748, 17.53], [3.168, 5.409, 14.075], [9.44, 3.046, 21.908], [7.458, 7.206, 19.022], [4.189, 1.636, 21.427], [5.945, 8.298, 21.9], [9.696, 0.051, 19.323], [4.194, 0.382, 23.01], [4.197, 9.414, 21.616], [8.856, 0.16, 16.297], [7.65, 0.365, 19.69], [0.692, 4.161, 21.617], [3.376, 7.615, 12.48], [2.812, 0.353, 19.323], [9.699, 5.397, 16.706], [3.182, 10.373, 15.846], [2.478, 8.279, 19.855], [8.128, 1.721, 11.958], [9.649, 5.811, 14.758], [0.263, 2.286, 14.366], [9.074, 7.008, 12.048], [4.035, 1.489, 15.965], [9.59, 7.463, 13.891], [0.998, 7.925, 17.626], [6.42, 8.01, 14.748], [4.553, 6.968, 16.529], [10.081, 0.092, 12.457], [10.481, 8.378, 15.441], [3.639, 8.396, 17.468], [1.015, 4.411, 12.567], [1.092, 0.884, 13.219], [9.395, 2.774, 19.799], [2.916, 2.394, 14.662], [1.808, 8.942, 16.104], [4.921, 0.515, 17.63], [0.999, 10.497, 14.954], [3.629, 6.848, 14.029]]}, "run_times": ["melt and quench of 2 cells with the learned potential PET-MAD, 64 runs (169 atoms): 2,091 to 5,476 s each on 4 vCPUs (AMD EPYC, Intel Xeon).", "r²SCAN relaxation, 128 runs (169 atoms): 141 to 1,250 s each on 16 vCPUs (AMD EPYC, Intel Xeon).", "HSE06 single point, 4 runs (169 atoms): 439 to 1,078 s each on 16 vCPUs (AMD EPYC, Intel Xeon)."]}